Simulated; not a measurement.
{"formula": "ScMn2", "space_group": "Cmcm", "property": "surface energy and work function", "of": {"face": "(0 0 1)", "terminations": ["Mn, with Sc at 0.54 Å beneath it as cut", "Sc, with 3 Mn at 1.59 Å beneath it as cut"]}, "method": {"name": "r²SCAN on a slab", "program": "dft", "known_error": "In our r²SCAN tests on four faces of Fe and Ni, work functions were 0.25 to 1.0 eV too low, and Fe's mean surface energy matched measurement; other magnets' are untested."}, "notes": ["The slab was started in the crystal's magnetic order, and no other was tried at the face.", "The surface stress is rough: in our test on one face of a metal, it went from 0.8 to 1.9 N/m with the mesh and the thickness.", "The moments are sizes, for each element's outermost atoms, however deep those lie. Each is within a sphere whose radius is about 0.4 of its atom's shortest bond, so a change in that bond at the face changes the value by that alone.", "The slab's two sides differ, so its energy and stress are their means, and any pair of numbers is in the order of the terminations.", "The slab is bare and stoichiometric. A learned potential (PET-OMat) chose its cut and starting positions, from which r²SCAN relaxed it, with its middle held. A reconstruction may have been missed, and no other thickness was tried.", "The remaining notes are on the crystal's structure and ground state.", "A non-collinear magnetic order, of which none was calculated, may be lower.", "r²SCAN can give a metal moments that are too large, or that the real one lacks, and can choose the wrong order.", "r²SCAN's large moments on Mn made several metals' volumes over 5% too large in our tests."], "caution": "The crystal's structure or ground state is in some doubt; see the notes after the results.", "values": {"mean_surface_energy_J_per_m2": 1.89, "work_function_eV": [3.35, 2.69], "mean_tensile_surface_stress_averaged_over_directions_N_per_m": 0.3, "outer_atoms_move_out_from_slab_middle_A": [{"Mn": -0.03}, {"Sc": -0.21}], "moment_within_spheres_of_topmost_atoms_μB": [{"Mn": 4.06}, {"Mn": 3.54}], "their_moment_within_spheres_in_the_crystal_μB": [{"Mn": 3.34}, {"Mn": 3.34}]}, "structure": {"cell": {"a": 5.269, "b": 8.969, "c": 8.498}, "sites": [["Sc", "8f", 0, 0.3296, 0.0634], ["Mn", "4a", 0, 0, 0], ["Mn", "4c", 0, 0.8122, 0.25], ["Mn", "8g", 0.2488, 0.5684, 0.25]], "relaxed_in": "r²SCAN", "starting_structure": "a calculated one from the Materials Project", "slab": {"atoms": 24, "thickness_A": 17.0, "surface_cell": {"a": 5.2, "b": 5.2, "gamma": 119.1}}}, "ground_state": {"method": "r²SCAN", "program": "dft", "energy_above_hull_meV_per_atom": 7, "magnetic_order": "ferrimagnetic"}, "notes_on_the_results": {"notes": ["The cut breaks 38.1 Sc–Mn (2.95 to 3.11 Å), 12.7 Mn–Mn (2.58 to 2.71 Å) and 12.7 Sc–Sc (3.18 to 3.24 Å) bonds per nm², for the two new faces together.", "Another cut of this face gives 1.87 J/m².", "The remaining notes are on the crystal's structure and ground state.", "The crystal's relaxation began in space group P6_3/mmc with 12 atoms in the primitive cell, and didn't keep that symmetry.", "The crystal lies 7 meV per atom above another structure of this formula, one built by analogy with a form of ScFe₂, in space group Fd-3m.", "Its opposed Mn moments are equal, as in an antiferromagnet, and it counts as ferrimagnetic only because no symmetry relates their sites.", "Against the structure on which the magnetic orders were first compared, the lowest one's relaxation strains the crystal by up to 3.5% and shifts atoms by up to 0.16 Å."]}, "run_times": {"this_property": ["The learned potential PET-OMat, first guess at the structure, which DFT may not use (12 atoms): 14 s on 4 vCPUs (AMD EPYC).", "The learned potential PET-OMat, screening and relaxations of candidate slabs, 3 runs (at most 96 atoms): from 62 s (1 face) to 3.9 min (13 faces) on 16 vCPUs, summing to 6.2 min.", "r²SCAN relaxation in a fixed cell, 4 runs (spin-polarised, cell with vacuum): from 2.2 min (36 atoms, 35 k-points, 6 steps) to 3.9 min (48 atoms, 35 k-points, 7 steps) on 16 vCPUs (AMD EPYC), summing to 12 min.", "r²SCAN single point, 8 runs (spin-polarised): from 62 s (12 atoms, 968 k-points) to 3.5 min (48 atoms, 77 k-points, cell with vacuum) on 16 vCPUs (AMD EPYC), summing to 16 min.", "Together these used 9.0 vCPU-hours.", "These runs were for 4 cuts of its faces together."]}}